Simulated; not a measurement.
{"formula": "CoIn2", "space_group": "P-1", "property": "relaxed structure and formation energy", "method": {"name": "r²SCAN", "program": "dft", "known_error": "On magnetic metals in our tests, it missed measured formation enthalpies by 0.08 eV per atom and volumes by 2% on average."}, "notes": ["A learned potential took the relaxation's first steps, and DFT finished it. No distortion of lower symmetry was looked for, except any that an order of spins or orbitals brings, so the crystal may be unstable against one.", "The hull is built from a list of measured and predicted phases of these elements, in the same method. Most of those were relaxed by a learned potential and then loosely by DFT, which in a few left the potential's cell as it was.", "In our tests the cohesive energies of 22 transition metals missed by 0.4 eV per atom on average, and a compound carries its elements' errors in proportion.", "The states at the Fermi level are averaged over about 0.1 eV.", "A label such as Co1 counts that element's sites, in the structure's order.", "r²SCAN puts the magnetic metals Cr, Fe and Co too low in energy beside many of their compounds, so one that has been made can seem unstable, most of all where that element is among its competing phases. In our tests, the formation energies of CoSb, Co₂P, Zr₂Co, HfCo₂, FeGe, FeSi and Cr₃Si lay about 0.1 to 0.2 eV per atom above measured ones, but those of Pt's alloys with Cr or Fe (CrPt₃, FePt, FePt₃ and Fe₃Pt) lay about as far below.", "r²SCAN can give a metal moments that are too large, or that the real one lacks, and can choose the wrong order."], "caution": "Some of these results are doubtful; see the notes after them.", "structure": {"cell": {"a": 5.322, "b": 9.301, "c": 9.375, "alpha": 75.49, "beta": 89.86, "gamma": 82.07}, "sites": [["Co", "2i", 0.0168, 0.0061, 0.2495], ["Co", "2i", 0.1108, 0.495, 0.3907], ["Co", "2i", 0.3887, 0.5058, 0.109], ["Co", "2i", 0.4798, 0.996, 0.2507], ["In", "2i", 0.1308, 0.4228, 0.8909], ["In", "2i", 0.1869, 0.2435, 0.6079], ["In", "2i", 0.1949, 0.2583, 0.2707], ["In", "2i", 0.2306, 0.0803, 0.9761], ["In", "2i", 0.2688, 0.92, 0.5238], ["In", "2i", 0.3026, 0.7432, 0.2298], ["In", "2i", 0.3161, 0.7565, 0.8917], ["In", "2i", 0.3697, 0.5745, 0.6104]], "relaxed_in": "r²SCAN", "before_relaxation": {"source": "a measured one from the Crystallography Open Database", "space_group": "Fddd", "origin_choice": 2, "cell": {"a": 5.282, "b": 9.402, "c": 17.846}, "sites": [["Co", "16g", 0.125, 0.125, 0.2529], ["In", "16f", 0.125, 0.2851, 0.125], ["In", "16g", 0.125, 0.125, 0.5369]]}}, "values": {"formation_energy_eV_per_atom": 0.044, "energy_above_hull_meV_per_atom": 54, "cohesive_energy_eV_per_atom": 3.13, "band_gap_eV": 0.0, "states_at_fermi_level_per_eV_per_atom": 0.48, "unenhanced_sommerfeld_coefficient_mJ_per_K2_per_mol_of_atoms": 1.14, "density_g_per_cm3": 8.62, "volume_Å3_per_atom": 18.53, "magnetic_order": "ferrimagnetic", "kind_of_order_is_decided_in_this_method": false, "net_moment_μB_per_formula_unit": 0.64, "dimensions_of_bonding": 3, "is_polar": false, "nearest_neighbours_Å": {"Co–Co": 2.38, "Co–In": 2.67}, "neighbours": {"Co1, Co2, Co3 and Co4": "2 Co (1 at 2.38 to 2.45 and 1 at 2.87 to 3.01 Å) and 8 In at 2.67 to 2.83 Å", "In1, In4 and In5": "4 Co at 2.73 to 2.83 Å and 11 In at 3.02 to 3.55 Å", "In2": "4 Co at 2.67 to 2.74 Å and 10 In at 3.02 to 3.46 Å", "In3 and In6": "4 Co at 2.70 to 2.75 Å and 11 In at 3.02 to 3.55 Å", "In7": "4 Co (1 at 2.67, 1 at 2.69 and 2 at 2.72 Å) and 11 In at 3.02 to 3.55 Å", "In8": "4 Co at 2.72 to 2.81 Å and 11 In at 3.00 to 3.57 Å"}, "lowest_mixture_of_other_formulas": [{"formula": "CoIn3", "space_group": "P4_2/mnm", "share_of_atoms": 0.889, "formation_energy_eV_per_atom": -0.011, "structure_is_from": "the Materials Project"}, {"formula": "Co", "share_of_atoms": 0.111}], "energy_above_that_mixture_meV_per_atom": 54}, "measured": ["Measured at an unlisted temperature, in space group Fddd: a = 5.282 Å, b = 9.402 Å and c = 17.846 Å (Stadelmaier and Manaktala, Acta Crystallographica B 31, 374, 1975; COD 2106591). The relaxed volume is 0.4% larger. The relaxed crystal is less symmetric than the measured one: its cell's shape differs by strains of up to 2.1%, and its atoms are displaced by up to 0.16 Å. The measured crystal has half as many atoms in its primitive cell.", "Measured on CoIn2 (CuMg2 type, Fddd): density 8.68 g/cm³.", "Measured on In2Co (Fddd): volume 18.46 Å³/atom (diffraction)."], "notes_on_the_results": {"notes": ["The crystal's relaxation began in space group Fddd with 12 atoms in the primitive cell, and didn't keep that symmetry.", "The formation energy is relative to ferromagnetic fcc Co (lower in r²SCAN than its usual form) and tetragonal In.", "Another structure of this formula, a measured one (COD 2106591) in space group Fddd, lies 1 meV per atom above the crystal, which counts as a tie, and has nearly the same volume.", "The magnetic order is undecided, since the lowest states are too close to rank with confidence."]}, "run_times": {"relaxation_and_ground_state": ["r²SCAN single point, 2 runs (12 atoms): 23 s (240 k-points, light settings) and 3.7 min (48 k-points, spin-polarised) on 4 vCPUs (Intel Xeon).", "r²SCAN single point, 18 runs (spin-polarised): from 33 s (12 atoms, 240 k-points, light settings) to 17 min (24 atoms, 240 k-points) on 16 vCPUs, summing to 56 min.", "r²SCAN single point (24 atoms, 240 k-points, spin-polarised): 19 min on 32 vCPUs (AMD EPYC).", "r²SCAN relaxation, with its SCF unconverged, 4 runs (spin-polarised): from 2.0 min (12 atoms, 192 k-points) to 16 min (24 atoms, 96 k-points) on 16 vCPUs, summing to 36 min.", "r²SCAN relaxation, 7 runs (spin-polarised): from 5.9 min (12 atoms, 480 k-points, 6 steps) to 70 min (24 atoms, 240 k-points, 6 steps) on 16 vCPUs, summing to 2.5 h.", "r²SCAN relaxation, 2 runs (24 atoms, 96 k-points, spin-polarised): 69 min (18 steps) and 3.0 h (16 steps) on 32 vCPUs (AMD EPYC).", "r²SCAN single point with band energies (24 atoms, 240 k-points, bands at 294 k-points, spin-polarised): 46 min on 32 vCPUs (Intel Xeon).", "Together these used 234 vCPU-hours."]}}